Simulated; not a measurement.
{"formula": "Zr4As3", "space_group": "I-43d", "property": "plasma frequency and Fermi velocity", "method": {"name": "r²SCAN", "program": "The DFT code and BoltzTraP2 26.3.1", "known_error": "In our tests on 28 metals, its plasma frequencies missed the measured ones by 13% in the median and were mostly too high, most of all in the magnets Fe and FeSn, at 1.7 and 2.6 times the measured."}, "notes": ["BoltzTraP2 interpolated the bands from 220 irreducible k-points. The sums over the Fermi surface are at 300 K, without spin–orbit coupling. The plasma frequency is Drude's, unscreened. All electrons are taken to have one mean free path λ, which isn't calculated. Correlations that make electrons heavier are left out."], "values": {"plasma_frequency_eV": 3.0, "rms_fermi_velocity_1e5_m_per_s": 3.34, "resistivity_times_mean_free_path_1e-16_ohm_m2": 19.0}, "structure": {"cell": {"a": 8.162}, "sites": [["Zr", "16c", 0.0693, 0.0693, 0.0693], ["As", "12a", 0.375, 0, 0.25]], "relaxed_in": "r²SCAN", "starting_structure": "a calculated one, made by putting other elements into a structure from the Materials Project or the Crystallography Open Database and relaxing it with the learned potential PET-OMat"}, "ground_state": {"method": "r²SCAN", "program": "dft", "energy_above_hull_meV_per_atom": 62, "magnetic_order": "none"}, "notes_on_the_results": {"notes": ["On their own k-mesh, these sums have 0.60 states per eV and atom at the Fermi level."]}, "run_times": {"this_property": ["r²SCAN single point with band energies (14 atoms, 6×6×6 k-mesh, bands at 20 k-points): 32 s on 4 vCPUs (Intel Xeon).", "r²SCAN single point with band energies, 6 runs (14 atoms, 6×6×6 k-mesh): from 20 s (bands at 84 k-points) to 90 s (bands at 320 k-points) on 16 vCPUs (Intel Xeon), summing to 4.9 min.", "BoltzTraP2, band interpolation and Boltzmann transport, 4 runs (14 atoms, 7 bands): from 3 s (20 irreducible k-points) to 4 s (220 irreducible k-points) on 4 vCPUs (Intel Xeon), summing to 13 s.", "Together these used 81 vCPU-minutes."]}}